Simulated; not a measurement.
{"formula": "InSb2Te4", "space_group": "Cmcm", "property": "plasma frequency and Fermi velocity", "method": {"name": "r²SCAN+rVV10", "program": "The DFT code and BoltzTraP2 26.3.1", "known_error": "In our tests on 28 metals, its plasma frequencies missed the measured ones by 13% in the median and were mostly too high, most of all in the magnets Fe and FeSn, at 1.7 and 2.6 times the measured."}, "notes": ["BoltzTraP2 interpolated the bands from 1605 irreducible k-points. The sums over the Fermi surface are at 300 K, without spin–orbit coupling. The plasma frequency is Drude's, unscreened. All electrons are taken to have one mean free path λ, which isn't calculated. Correlations that make electrons heavier are left out."], "caution": "The crystal's structure or ground state is in some doubt; see the notes after the results.", "values": {"plasma_frequency_eV": 2.7, "rms_fermi_velocity_1e5_m_per_s": 4.94, "resistivity_times_mean_free_path_1e-16_ohm_m2": 36.1, "lowest_plasma_frequency_eV": 1.8, "highest_plasma_frequency_eV": 3.47, "resistivity_times_mean_free_path_along_best_axis_1e-16_ohm_m2": 24.6, "resistivity_times_mean_free_path_along_worst_axis_1e-16_ohm_m2": 69.1}, "structure": {"cell": {"a": 4.233, "b": 14.183, "c": 14.919}, "sites": [["In", "4c", 0, 0.0981, 0.25], ["Sb", "8f", 0, 0.3604, 0.062], ["Te", "4a", 0, 0, 0], ["Te", "4c", 0, 0.4534, 0.25], ["Te", "8f", 0, 0.2782, 0.625]], "relaxed_in": "r²SCAN+rVV10", "starting_structure": "a calculated one from the Alexandria database"}, "ground_state": {"method": "r²SCAN+rVV10", "program": "dft", "energy_above_hull_meV_per_atom": 103, "magnetic_order": "none"}, "notes_on_the_results": {"notes": ["The plasma frequency is 3.47 eV along a, 2.55 along c and 1.80 along b, with a root mean square of 2.70. On their own k-mesh, these sums have 0.36 states per eV and atom at the Fermi level.", "The resistivity times λ is 24.6 × 10⁻¹⁶ Ω m² along a, 35.9 along c and 69.1 along b, with a harmonic mean of 36.1.", "The remaining notes are on the crystal's structure and ground state.", "Another structure of this formula, one from Alexandria in space group R-3m, lies 67 meV per atom below the crystal."]}, "run_times": {"this_property": ["r²SCAN+rVV10 single point with band energies, 10 runs (14 atoms, 96 k-points): from 12 s (bands at 50 k-points) to 85 s (bands at 802 k-points) on 16 vCPUs (AMD EPYC), summing to 8.0 min.", "BoltzTraP2, band interpolation and Boltzmann transport, 5 runs (14 atoms): from 3 s (6 bands, 50 irreducible k-points) to 14 s (7 bands, 1,605 irreducible k-points) on 4 vCPUs (Intel Xeon), summing to 27 s.", "Together these used 2.2 vCPU-hours."]}}